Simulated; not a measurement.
{"formula": "Cs3PbU3Se8", "space_group": "R-3m", "property": "band gap", "method": {"name": "HSE06, without phonons or spin–orbit coupling", "program": "dft", "known_error": "We have no test on such magnets, and in our tests on four magnetic dioxides of actinides HSE06 missed the measured gap by 0.3 eV on average."}, "notes": ["The least direct gap is taken within one spin.", "Spin–orbit coupling, which is left out, may narrow or close this gap.", "In our tests on 186 insulators with lead, it took 0.3 eV off the gap in the median, and up to 1.4.", "HSE06's band edges were sought on its k-mesh, at points where the ground state's bands lie at or near their edges, and where its own levels pointed to a narrower gap. So a place that symmetry doesn't fix is usually taken from those bands, and is only rough.", "HSE06 with spin–orbit coupling isn't set up here for magnets.", "Coordinates of k are in the reciprocal axes of the conventional cell.", "The remaining notes are on the crystal's structure and ground state.", "A partly filled 5f shell has several states in r²SCAN, and a calculation can end in one that is up to 0.1 eV per atom above the lowest, with another gap and another ranking of the magnetic orders.", "The ground state's moments on uranium are the spins alone, without the orbital moments that spin–orbit coupling brings. The real moments on uranium, and their order, may be quite different, or they may vanish.", "r²SCAN puts the filled 5f levels of uranium too high and the empty ones too low, which can close a gap, and then makes its magnetic order unreliable.", "r²SCAN+rVV10 can give a metal moments that are too large, or that the real one lacks, and can choose the wrong order."], "caution": "Some of these results are doubtful; see the notes after them.", "structure": {"cell": {"a": 8.557, "c": 24.919}, "sites": [["Cs", "9d", 0.5, 0, 0.5], ["Pb", "3a", 0, 0, 0], ["U", "9e", 0.5, 0, 0], ["Se", "6c", 0, 0, 0.2711], ["Se", "18h", 0.1561, 0.8439, 0.6037]], "relaxed_in": "r²SCAN+rVV10", "starting_structure": "a calculated one from the Alexandria database"}, "values": {"band_gap_eV": 0.76, "gap_type": "indirect", "valence_top_at": "Γ", "conduction_bottom_at": "zone-boundary point k = (0.5, 0, 0.5)", "least_direct_gap_eV": 0.86, "least_direct_gap_at": "near k = (0.4, 0.2, 0.5)", "band_gap_with_spin_orbit_eV": null}, "ground_state": {"method": "r²SCAN+rVV10", "program": "dft", "energy_above_hull_meV_per_atom": 0, "band_gap_eV": 0.0, "band_gap_with_spin_orbit_eV": 0.0, "magnetic_order": "ferromagnetic", "kind_of_order_is_decided_in_this_method": false}, "notes_on_the_results": {"notes": ["Both edges belong to the majority spin.", "HSE06's state is the lower of two that were found with the d or f orbitals filled differently, by 19 meV per atom.", "The structure was relaxed as a metal's, since r²SCAN+rVV10 leaves it no gap.", "The remaining notes are on the crystal's structure and ground state.", "The magnetic order is undecided, since the lowest states are too close to rank with confidence."]}, "run_times": {"this_property": ["HSE06 single point with band energies, 3 runs (15 atoms, 50 k-points, spin-polarised): from 13 min to 89 min (both of those: bands at 6 k-points) on 32 vCPUs (Intel Xeon), summing to 3.0 h.", "PBEsol+U single point, 2 runs (15 atoms, 9 k-points, spin-polarised): 30 s to 2.4 min each on 4 vCPUs (Intel Xeon).", "PBEsol+U search for the lowest filling of the orbitals (15 atoms, 9 k-points, spin-polarised, light settings): 12 min on 4 vCPUs (Intel Xeon).", "Together these used 97 vCPU-hours."]}}